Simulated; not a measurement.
{"formula": "InGaBr4", "space_group": "P2/c", "property": "large polarons", "method": {"name": "r²SCAN+rVV10, by Fröhlich's model and Feynman's solution of it, from the band masses, the Born charges and the vibrations at Γ, with the response to a field in r²SCAN", "program": "dft", "known_error": "In our tests on six simple semiconductors and halides, the electrons' coupling lay within 20% of the value that follows from measurements in five (listed by Devreese, arXiv:cond-mat/0004497) and was half of it in CuCl (whose measured phonon we took from memory), and holes, edges of d or f bands and compounds of Pb, Bi or Po weren't tested."}, "notes": ["Spin–orbit coupling is left out. Where an edge is made of the levels of In or Br, other than s levels, it can change that carrier's mass severalfold, and the other values change with the mass.", "Masses are in electron masses, at the polar phonons' energy from each band edge, and α is the Fröhlich coupling. The model leaves out short-range forces, which can trap a carrier whatever its α.", "Here k is in the reciprocal vectors of the cell that is given.", "The remaining notes are on the crystal's structure and ground state.", "The gap of a halide in r²SCAN+rVV10 is typically 25 to 35% too narrow, by our tests."], "caution": "Some of these results are doubtful; see the notes after them.", "values": {"electron_frohlich_coupling": null, "electron_polaron_binding_meV": null, "electron_polaron_mass_m_e": null, "hole_frohlich_coupling": null, "hole_polaron_binding_meV": null, "hole_polaron_mass_m_e": null, "mean_longitudinal_polar_phonon_meV": null}, "structure": {"cell": {"a": 8.679, "b": 7.332, "c": 13.027, "beta": 106.3}, "sites": [["In", "2e", 0, 0.0888, 0.25], ["In", "2f", 0.5, 0.6211, 0.25], ["Ga", "4g", 0.2843, 0.2127, 0.047], ["Br", "4g", 0.1531, 0.4267, 0.1264], ["Br", "4g", 0.1993, 0.2622, 0.8612], ["Br", "4g", 0.21, 0.0798, 0.5858], ["Br", "4g", 0.4394, 0.2598, 0.3921]], "relaxed_in": "r²SCAN+rVV10", "starting_structure": "a calculated one from the Materials Project"}, "ground_state": {"method": "r²SCAN+rVV10", "program": "dft", "energy_above_hull_meV_per_atom": 0, "magnetic_order": "none"}, "notes_on_the_results": {"notes": ["A polar vibration is so soft that the coupling depends on small errors in the forces. The lowest polar one lies at 11 cm⁻¹, and its kinetic energy is 79% Br and 14% In. Adding (2.5 meV)² to the square of each vibration's energy changes the coupling by more than our limit of 8%.", "ε∞ is 3.80 and ε₀ is too large to be sure of, and 1/ε∞ − 1/ε₀, as a mean over directions, is 0.184. The longitudinal polar modes that screen most lie between 5 and 35 meV. One mean stands for them only roughly. Of all this, only ε∞ counts as a value.", "Electrons, at a point near k = (0.26, 0, 0.01): the conductivity mass is 0.64, and α uses ⟨√m⟩² = 0.66. Summed over the polar modes, α is 5.71, and with a mean phonon of 11 meV the length √(ħ/2mω) is 23.4 Å. The polaron is bound by 67.0 meV, and its mass is 4.2. The polaron's binding and mass are unsure, since so strongly coupled a carrier may well trap itself and hop, which a large polaron's model doesn't describe. None of these numbers for the electrons counts as a value, since they rest on that soft vibration.", "Holes, at Γ: the conductivity mass is 1.7, and α uses ⟨√m⟩² = 1.9. Summed over the polar modes, α is 9.57, and with a mean phonon of 11 meV the length √(ħ/2mω) is 13.9 Å. The polaron is bound by 134 meV, and its mass is 260. With the band's anisotropy, the coupling is taken to add to the polaron's mass as α = 10.57 would in a round band. By direction and band, the masses run from about 1.1 to 3.3 or more, so one mass stands for them only roughly. The polaron's binding and mass are unsure, since so strongly coupled a carrier may well trap itself and hop, which a large polaron's model doesn't describe. None of these numbers for the holes counts as a value, since they rest on that soft vibration.", "The lowest vibration at Γ, at 3 cm⁻¹, is too near zero to tell whether the crystal would distort."]}, "run_times": {"this_property": ["r²SCAN+rVV10 finite-difference Γ-point phonons with their ground state (24 atoms, 12 k-points): 3.7 min on 16 vCPUs (AMD EPYC).", "r²SCAN DFPT permittivity and Born charges with their ground state (24 atoms, 12 k-points, further k-points of its own for the field's response): 4 s on one H100 GPU.", "r²SCAN+rVV10 single point with band energies, 2 runs (24 atoms, 12 k-points): 34 s (bands at 105 k-points) and 38 s (bands at 196 k-points) on 16 vCPUs (AMD EPYC).", "Together these used 78 vCPU-minutes and 4 s of an H100."]}}